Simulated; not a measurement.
{"formula": "CaAg2In4", "space_group": "Pnma", "property": "electric field gradients and quadrupole couplings", "method": {"name": "r²SCAN", "program": "dft", "known_error": "In our tests on 74 crystals, 83 quadrupole couplings of various elements lay typically 10% from the measured ones, and within 25% four times in five, though small ones can be far off."}, "notes": ["The gradients are for atoms at rest. Vzz is the tensor's principal value of largest size. A coupling is the size of eQVzz/h, for the isotope's tabulated quadrupole moment Q (Stone, IAEA, INDC(NDS)-0833, 2021). A site's number counts its element's sites in the structure's order.", "Spin–orbit coupling is left out, which can move the gradients at and beside In. In our tests it moved some heavy elements' by next to nothing, and Bi's in Bi₂Se₃ by over half."], "caution": "Some of these results are doubtful; see the notes after them.", "structure": {"cell": {"a": 18.216, "b": 4.632, "c": 7.817}, "sites": [["Ca", "4c", 0.146, 0.25, 0.0619], ["Ag", "4c", 0.2167, 0.25, 0.5659], ["Ag", "4c", 0.4606, 0.25, 0.7494], ["In", "4c", 0.0617, 0.25, 0.4718], ["In", "4c", 0.3119, 0.25, 0.2662], ["In", "4c", 0.3125, 0.25, 0.8635], ["In", "4c", 0.466, 0.25, 0.3799]], "relaxed_in": "r²SCAN", "starting_structure": "a calculated one from the Alexandria database"}, "values": {"sites": {"Ca": {"Vzz_1e21_V_per_m2": 1.59, "asymmetry": 0.14, "isotope": "43Ca", "quadrupole_coupling_size_MHz": 1.57, "highest_NQR_line_MHz": 0.335}, "Ag1": {"Vzz_1e21_V_per_m2": -3.48, "asymmetry": 0.7}, "Ag2": {"Vzz_1e21_V_per_m2": null}, "In1": {"Vzz_1e21_V_per_m2": -5.36, "asymmetry": 0.01, "Vzz_axis": "towards a neighbouring Ag", "isotope": "115In", "quadrupole_coupling_size_MHz": 100, "highest_NQR_line_MHz": 16.7}, "In2": {"Vzz_1e21_V_per_m2": -6.05, "asymmetry": 0.33, "Vzz_axis": "at 56° to its shortest bond (to Ag)", "isotope": "115In", "quadrupole_coupling_size_MHz": 113, "highest_NQR_line_MHz": 18.6}, "In3": {"Vzz_1e21_V_per_m2": -7.27, "asymmetry": 0.55, "Vzz_axis": "at 36° to its shortest bond (to Ag)", "isotope": "115In", "quadrupole_coupling_size_MHz": 136, "highest_NQR_line_MHz": 22.1}, "In4": {"Vzz_1e21_V_per_m2": -6.03, "asymmetry": 0.69, "Vzz_axis": "at 57° to its shortest bond (to Ag)", "isotope": "115In", "quadrupole_coupling_size_MHz": 113, "highest_NQR_line_MHz": 18.0}}}, "ground_state": {"method": "r²SCAN", "program": "dft", "energy_above_hull_meV_per_atom": 11, "magnetic_order": "none"}, "notes_on_the_results": {"notes": ["In 10²¹ V/m², Vzz comes out as +1.37 (asymmetry 0.32) at Ag2. That isn't given as a value, since it changes much with the k-points.", "At In1, a coarser mesh of k-points changes the gradient by 10%.", "At In2, a coarser mesh of k-points changes the gradient by 8%.", "At In4, a coarser mesh of k-points changes the gradient by 11%.", "By Löwdin's projections, In2's p orbital along the axis of Vzz holds 0.81 electrons, and the two across it 0.73 each on average; In3's p orbital along the axis of Vzz holds 0.89 electrons, and the two across it 0.74 each on average; In4's p orbital along the axis of Vzz holds 0.82 electrons, and the two across it 0.73 each on average. These counts move charge from anions to cations, so they compare only between sites with like neighbours, and to about 0.03 electron. In our tests an imbalance of under 0.2 electron followed the gradient poorly.", "At Ca and Ag1, a coarser mesh of k-points may change the gradient by up to a quarter, or by 0.04 × 10²¹ V/m² where it is small."]}, "run_times": {"this_property": ["r²SCAN single point with electric field gradients, 2 runs (28 atoms): 30 s (84 k-points) and 34 s (160 k-points) on 16 vCPUs.", "r²SCAN single point (28 atoms, 140 k-points): 1.8 min on 16 vCPUs (Intel Xeon).", "Together these used 46 vCPU-minutes."]}}